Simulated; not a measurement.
{"formula": "La2MnC4", "space_group": "Ibam", "property": "magnetocrystalline anisotropy and orbital moments", "method": {"name": "r²SCAN with spin–orbit coupling, in the projected form, by second variation, summed by tetrahedra", "program": "dft", "known_error": "On 20 ferromagnetic metals in our tests, given their measured structures and orders, it had the measured easy direction for 16 and the anisotropy constant within a factor of two for 10, but another order can reverse its sign. r²SCAN has no unique form for spins that can tilt. On 60 random magnets with small cells, in the DFT code but with smearing, older PAW data and coarser k-meshes, the spin–orbit part in its multicollinear form, which we trust less, differed from the projected form's by a median of 21%, and had the other sign for 6. In the projected form, second variation came within 10% of self-consistent runs for 56 of the 58 of those that had both."}, "notes": ["The anisotropy is for 0 K, and includes the dipolar energy. We haven't tested the orbital moments against measurements.", "The remaining notes are on the crystal's structure and ground state.", "r²SCAN can give a metal moments that are too large, or that the real one lacks, and can choose the wrong order."], "structure": {"cell": {"a": 7.779, "b": 10.439, "c": 5.432}, "sites": [["La", "8j", 0.1624, 0.3539, 0], ["Mn", "4a", 0, 0, 0.25], ["C", "8j", 0.1698, 0.0808, 0], ["C", "8j", 0.1644, 0.6179, 0]], "relaxed_in": "r²SCAN", "starting_structure": "a calculated one from the Open Quantum Materials Database"}, "values": {"anisotropy_constant_MJ_per_m3": 0.25, "anisotropy_energy_meV_per_magnetic_atom": 0.17, "easy_axis": "b", "hard_axis": "a", "direction_is_clear_of_the_k_point_error": true, "orbital_moments_μB": {"spins along b": {"Mn": 0.019}, "spins along c": {"Mn": 0.021}}}, "ground_state": {"method": "r²SCAN", "program": "dft", "energy_above_hull_meV_per_atom": 66, "magnetic_order": "antiferromagnetic"}, "notes_on_the_results": {"notes": ["In the calculated order, spins are opposed in all of the Mn–Mn pairs at 2.72 Å. The real crystal's pattern can be another.", "Spin–orbit coupling is added to the collinear state by second variation. In r²SCAN the spin moments within atomic spheres are Mn ±2.88 μB.", "The easiest direction is b. Spins along c cost 0.173 meV per magnetic atom more, and along a, the hardest, 0.201. The barrier between the first two is K = 0.251 MJ/m³, to within about 0.047 from the k-points and how they are summed.", "In meV per magnetic atom, the energy along c less that along b is made of +0.095 from spin–orbit coupling in second variation with smearing, +0.010 from removing the smearing and +0.067 from the dipolar fields between the atoms (without a sample's shape). Half the change in each element's spin–orbit energy is La +0.068, Mn +0.023, C +0.001. That splits what two elements cause together equally between them, and would add up to the first part if second order were exact.", "Orbital moments are means over a site's atoms, projected on orthogonalised (Löwdin) atomic orbitals, in second variation, and positive where parallel to the atom's spin.", "The dipolar part is summed over the spin density of the run without spin–orbit coupling. It leaves out each atom's field on itself, taking an atom to be all the points that lie nearest to it. With touching spheres as the atoms, it would be +0.077 meV per magnetic atom, in place of +0.067.", "In its projected form, r²SCAN sees the spin density only along the direction that is being tested, so a tilt of the spins away from that direction has no exchange field.", "The finest k-mesh has 2,048 points. The directions' energies are summed on it by tetrahedra, which have no smearing but converge more slowly with the k-mesh. The density, the spin and orbital moments and the elements' shares have a Gaussian smearing of 0.1 eV. The PAW data and the cutoff, of 528 eV, are the defaults of the DFT code."]}, "run_times": {"this_property": ["r²SCAN single point (14 atoms, 256 k-points, spin-polarised): 94 s on 4 vCPUs (Intel Xeon).", "NumPy and SciPy, dipolar sum over the spin density: 11 s on 4 vCPUs (Intel Xeon).", "r²SCAN single point with force-theorem magnetic anisotropy, continued from the converged state (14 atoms, 256 k-points, 2,048-point k-mesh for the non-self-consistent bands, spin-polarised): 12 min on 4 vCPUs (Intel Xeon).", "Together these used 55 vCPU-minutes."]}}